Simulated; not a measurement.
{"formula": "TmFeO3", "space_group": "P6_3cm", "property": "relaxed structure and formation energy", "method": {"name": "r²SCAN+U (U = 2.5 eV on Fe)", "program": "our DFT code", "known_error": "On oxides and halides with a U in our tests, it missed measured formation enthalpies by 0.03 eV per atom and volumes by 1% on average. Its competing phases and elements may have used any of our builds. Put on one zero, their energies agreed within 0.13 meV per atom in nine of ten, but about one magnetic run in fifty ended in another state."}, "notes": ["A learned potential took the relaxation's first steps, and DFT finished it. No distortion of lower symmetry was looked for, except any that an order of spins or orbitals brings, so the crystal may be unstable against one.", "The hull is built from a list of measured and predicted phases of these elements, in the same method. Most of those were relaxed by a learned potential and then loosely by DFT, which in a few left the potential's cell as it was.", "The energies of the metals with a U, and of O₂, F₂ and Cl₂, each have a shift that is fitted to measured formation enthalpies.", "A label such as Tm1 counts that element's sites, in the structure's order.", "The formation energy is relative to hcp Tm (taken without spin, though weak 5d moments would lower that metal by about 25 meV per atom in r²SCAN with 4f frozen), Fe's fitted energy and O₂'s fitted energy.", "Tm is calculated as trivalent, with its 4f electrons held in the core, so their moment and levels are left out. Its PAW file is pslibrary's, regenerated with an added f projector that was set by agreement with VASP.", "Holding 4f in the core leaves false steps in formation energy from one lanthanide to the next. In our tests against measurement, and relative to La₂O₃, the sesquioxides in plain r²SCAN are bound too weakly by 0.4 eV for each Pr, 0.25 for Nd and 0.1 for Sm, and too strongly by up to 0.1 for Tb to Er and 0.2 for Tm. Gd's and Lu's, with 4f in the valence, are 0.15 and 0.2 too weak on that scale. The steps are smaller in alloys. The energy above the hull mostly cancels these steps. A frozen 4f shell overstates the lanthanides' contraction. In our r²SCAN tests against measured cells, insulators' volumes were typically 2% too large with Pr or Nd and 1 to 2% too small with Dy to Tm, against 0.5% too large with Y, La or Lu. Tm's empty 4f level may really lie below the conduction band, and narrow the gap.", "Its gap is called direct or indirect in the zone of the magnetic cell, which is twice as large as the crystal's primitive cell and folds its bands.", "In our tests on oxides, the gap in r²SCAN with a U missed measured ones by 0.5 eV on average, and was about as often too wide as too narrow.", "r²SCAN+U can choose the wrong magnetic order, or give one to a crystal that really has none."], "caution": "Some of these results are doubtful; see the notes after them.", "structure": {"cell": {"a": 5.985, "c": 11.676}, "sites": [["Tm", "2a", 0, 0, 0], ["Tm", "4b", "1/3", "2/3", 0.0437], ["Fe", "6c", 0.3339, 0, 0.2756], ["O", "2a", 0, 0, 0.2999], ["O", "4b", "1/3", "2/3", 0.2552], ["O", "6c", 0.3049, 0, 0.1101], ["O", "6c", 0.3615, 0, 0.4398]], "relaxed_in": "r²SCAN+U (U = 2.5 eV on Fe)", "before_relaxation": {"source": "a calculated one from the Materials Project", "space_group": "P6_3cm", "cell": {"a": 6.01, "c": 11.617}, "sites": [["Tm", "2a", 0, 0, 0], ["Tm", "4b", "1/3", "2/3", 0.0449], ["Fe", "6c", 0.334, 0, 0.2761], ["O", "2a", 0, 0, 0.3018], ["O", "4b", "1/3", "2/3", 0.2532], ["O", "6c", 0.3038, 0, 0.1099], ["O", "6c", 0.3629, 0, 0.44]]}}, "values": {"formation_energy_eV_per_atom": -2.924, "energy_above_hull_meV_per_atom": 5, "band_gap_eV": 1.98, "gap_is_direct": false, "least_direct_gap_eV": 2.0, "density_g_per_cm3": 7.5, "volume_Å3_per_atom": 12.07, "magnetic_order_without_4f_moments": "antiferromagnetic", "kind_of_order_is_decided_in_this_method": false, "net_moment_without_4f_moments_μB_per_formula_unit": 0.0, "dimensions_of_bonding": 3, "is_polar": true, "nearest_neighbours_Å": {"Fe–O": 1.92, "Tm–O": 2.22}, "neighbours": {"Tm1 and Tm2": "7 O at 2.22 to 2.47 Å", "Fe": "5 O at 1.92 to 2.02 Å [FeO₅ trigonal bipyramid]", "O1 and O2": "3 Fe at 2.01 to 2.02 Å and 1 Tm at 2.34 to 2.47 Å", "O3 and O4": "1 Fe at 1.92 to 1.94 Å and 3 Tm at 2.22 to 2.28 Å"}, "shortest_distances_of_other_pairs_Å": {"Tm–Fe": 3.29, "Fe–Fe": 3.45, "Tm–Tm": 3.46}, "lowest_mixture_of_other_formulas": [{"formula": "Fe2O3", "space_group": "R-3c", "share_of_atoms": 0.5, "formation_energy_eV_per_atom": -1.703, "structure_is_from": "the Materials Project"}, {"formula": "Tm2O3", "space_group": "Ia-3", "share_of_atoms": 0.5, "formation_energy_eV_per_atom": -4.104, "structure_is_from": "the Materials Project"}], "energy_above_that_mixture_meV_per_atom": -20}, "measured": ["Measured on TmFeO3 (Pnma): density 8.155 g/cm³ (single crystal, X-ray density, X-ray diffraction).", "Measured on TmFeO3 (orthorhombic perovskite, Pnma): density 8.15 g/cm³.", "Measured on TmFeO3 (Pnma): volume 11.10 Å³/atom (diffraction)."], "notes_on_the_results": {"notes": ["Through its 7 O, each Tm shares edges with 6 Tm and 3 Fe, and corners with 3 Fe. Through its 5 O, Fe shares edges with 3 Tm, and corners with 3 Tm and 6 Fe (Fe–O–Fe 118 to 119°).", "The crystal lies 5 meV per atom above another structure of this formula, a measured one (COD 2107088) in space group Pnma. That structure has a formation energy of −2.929 eV per atom and 11.0 Å³ per atom, and is listed with 20 atoms in its primitive cell. On its own mesh of k-points, that structure's gap is 2.8 eV in r²SCAN+U (a full calculation may find another magnetic order, and a gap that differs by about 1 eV).", "The relaxed crystal is itself among the listed phases, one from the Materials Project, and the Materials Project or the COD lists a sample in its space group.", "The magnetic order is undecided, since the lowest states are too close to rank with confidence.", "In rougher runs, whose k-points may differ, another magnetic order lies only 0.1 meV per Fe above the one that is given, and has a gap in r²SCAN+U that is about 0.4 eV narrower.", "A non-collinear magnetic order, of which none was calculated, is likely to be lower.", "In its magnetic order, a distortion shifts atoms by up to 0.02 Å, which is averaged out in the structure that is given. Before that averaging, Fe has 5 O at 1.92 to 2.02 Å.", "Occupations of the d shells' natural orbitals, out of 1 for each spin, with U = 2.5 eV on Fe: Fe, majority 1.00 × 2, 0.99 × 2, 0.98 and minority 0.29, 0.16 × 2, 0.11, 0.10."]}, "run_times": {"relaxation_and_ground_state": ["The learned potential PET-OMat, first guess at the structure, which DFT may not use (30 atoms): 9 s on 4 vCPUs (AMD EPYC).", "Our DFT code, r²SCAN+U single point, 6 runs (30 atoms, 32 k-points): from 18 s (light settings) to 41 s (spin-polarised, light settings) on 4 vCPUs (AMD EPYC), summing to 2.6 min.", "Our DFT code, r²SCAN+U single point, 17 runs (spin-polarised): from 15 s (30 atoms, 32 k-points, light settings) to 57 s (60 atoms, 60 k-points) on 16 vCPUs (AMD EPYC), summing to 7.1 min.", "Our DFT code, r²SCAN+U relaxation, 4 runs (spin-polarised): from 20 s (30 atoms, 32 k-points, 4 steps) to 65 s (60 atoms, 16 k-points, 5 steps) on 16 vCPUs (AMD EPYC), summing to 2.8 min.", "Our DFT code, r²SCAN+U single point with band energies, 3 runs (60 atoms, 60 k-points, spin-polarised): from 2.1 min (bands at 23 k-points) to 2.7 min (bands at 34 k-points) on 16 vCPUs (AMD EPYC), summing to 7.1 min.", "Together these used 4.7 vCPU-hours."]}}